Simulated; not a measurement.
{"formula": "EuCuIn4", "space_group": "Cmcm", "property": "Mössbauer parameters", "of": {"nucleus": "151Eu"}, "method": {"name": "r²SCAN", "program": "dft", "known_error": "In our tests its isomer shifts missed 26 measured ones by 1.3 mm/s on average, of a range of 14."}, "notes": ["The parameters are for atoms at rest. Velocities are for the γ ray of 21.54 keV. The coupling is eQVzz, for the ground level's tabulated quadrupole moment Q of +903 mb (Stone, IAEA, INDC(NDS)-0833, 2021).", "The isomer shift is against EuF₃, from the density at the nucleus by a straight line that is fitted to the measured shifts of 26 sites. It spreads the shifts of Eu(II) about half as widely again as they are measured. For Eu(III) it has held only in oxides and a fluoride. Beside Cl and Br, r²SCAN left that ion partly divalent, and its shift 4 mm/s too low. We haven't compared this nucleus's calculated couplings with measured ones.", "Spin–orbit coupling is left out, which can move the gradients at and beside Eu and In. In our tests it moved some heavy elements' by next to nothing, and Bi's in Bi₂Se₃ by over half.", "The gradients are those of the magnetic state, whose order, uneven filling of the orbitals or slight distortion can give a site a gradient or an asymmetry that the structure's symmetry forbids.", "In a metal, Eu that is really trivalent or of intermediate valence can come out too nearly divalent, with a shift that is several mm/s too low.", "The remaining notes are on the crystal's structure and ground state.", "r²SCAN puts Eu's filled 4f levels too high, which narrows the gap of a compound of divalent Eu or closes it, and its volume can be 5% too small.", "r²SCAN can choose the wrong magnetic order in a metal."], "values": {"sites": {"Eu": {"isomer_shift_mm_per_s": -10.6, "quadrupole_coupling_mm_per_s": 6.96, "Vzz_1e21_V_per_m2": 5.54, "asymmetry": 0.33, "Vzz_axis": "along c"}}}, "structure": {"cell": {"a": 4.501, "b": 16.994, "c": 7.363}, "sites": [["Eu", "4c", 0, 0.3807, 0.25], ["Cu", "4c", 0, 0.7268, 0.25], ["In", "4a", 0, 0, 0], ["In", "4c", 0, 0.5721, 0.25], ["In", "8f", 0, 0.186, 0.0488]], "relaxed_in": "r²SCAN", "starting_structure": "a measured one from the Crystallography Open Database"}, "ground_state": {"method": "r²SCAN", "program": "dft", "energy_above_hull_meV_per_atom": 0, "magnetic_order": "antiferromagnetic"}, "notes_on_the_results": {"notes": ["No hyperfine field is given, since in our tests at Eu and Gd its contact part was 3 to 8 times the whole measured field."]}, "run_times": {"this_property": ["r²SCAN single point with electric field gradients (24 atoms, 360 k-points, spin-polarised): 2.4 min on 32 vCPUs (AMD EPYC).", "r²SCAN single point with electric field gradients (24 atoms, 180 k-points, spin-polarised): 1.9 min on 16 vCPUs (AMD EPYC).", "Together these used 1.8 vCPU-hours."]}}